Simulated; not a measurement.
{"formula": "AgTi2Te4", "space_group": "P2/m", "property": "relaxed structure and formation energy", "method": {"name": "r²SCAN+rVV10", "program": "dft", "known_error": "On compounds with a large volume per atom in our tests, it missed measured formation enthalpies by 0.06 eV per atom and volumes by 1.7% on average. Its competing phases and elements may have used any of our builds. Put on one zero, their energies agreed within 0.13 meV per atom in nine of ten, but about one magnetic run in fifty ended in another state."}, "notes": ["A learned potential took the relaxation's first steps, and DFT finished it. No distortion of lower symmetry was looked for, except any that an order of spins or orbitals brings, so the crystal may be unstable against one.", "The values with spin–orbit coupling rest on a further run, with no atom moved and the spins started along c. All the others leave it out.", "The hull is built from a list of measured and predicted phases of these elements, in the same method. Most of those were relaxed by a learned potential and then loosely by DFT, which in a few left the potential's cell as it was.", "In our tests the cohesive energies of 22 transition metals missed by 0.4 eV per atom on average, and a compound carries its elements' errors in proportion.", "The states at the Fermi level are averaged over about 0.1 eV.", "A label such as Ti1 counts that element's sites, in the structure's order.", "The formation energy is relative to fcc Ag, ω-Ti (lower in r²SCAN+rVV10 than its usual form) and trigonal Te.", "Our list of phases has no other structure of this formula, so none was compared.", "r²SCAN+rVV10 can give a metal moments that are too large, or that the real one lacks, and can choose the wrong order."], "caution": "Some of these results are doubtful; see the notes after them.", "values": {"formation_energy_eV_per_atom": -0.649, "energy_above_hull_meV_per_atom": 63, "cohesive_energy_eV_per_atom": 3.94, "band_gap_eV": 0.0, "states_at_fermi_level_per_eV_per_atom": 0.51, "unenhanced_sommerfeld_coefficient_mJ_per_K2_per_mol_of_atoms": 1.19, "density_g_per_cm3": 6.46, "volume_Å3_per_atom": 26.23, "magnetic_order": "antiferromagnetic", "kind_of_order_is_decided_in_this_method": false, "net_moment_μB_per_formula_unit": 0.0, "formation_energy_with_spin_orbit_eV_per_atom": -0.643, "band_gap_with_spin_orbit_eV": 0.0, "states_at_fermi_level_with_spin_orbit_per_eV_per_atom": 0.51, "dimensions_of_bonding": 3, "is_polar": false, "nearest_neighbours_Å": {"Ti–Te": 2.76, "Ag–Te": 2.9}, "neighbours": {"Ag": "6 Te (2 at 2.90 and 4 at 2.93 Å) [AgTe₆ octahedron, angles 84 to 96°]", "Ti1": "6 Te (4 at 2.81 and 2 at 2.84 Å) [TiTe₆ octahedron]", "Ti2": "6 Te (2 at 2.76 and 4 at 2.78 Å) [TiTe₆ octahedron]", "Te1": "3 Ti (2 at 2.78 and 1 at 2.84 Å) and 1 Ag at 2.90 Å", "Te2": "3 Ti (1 at 2.76 and 2 at 2.81 Å) and 2 Ag at 2.93 Å"}, "shortest_distances_of_other_pairs_Å": {"Ag–Ti": 3.48, "Ti–Ti": 3.9, "Ag–Ag": 3.92}, "lowest_mixture_of_other_formulas": [{"formula": "TiTe2", "space_group": "P-3m1", "share_of_atoms": 0.857, "formation_energy_eV_per_atom": -0.83, "structure_is_from": "the Materials Project"}, {"formula": "Ag", "share_of_atoms": 0.143}], "energy_above_that_mixture_meV_per_atom": 63}, "structure": {"cell": {"a": 6.74, "b": 3.917, "c": 6.954, "beta": 90.73}, "sites": [["Ag", "1a", 0, 0, 0], ["Ti", "1c", 0, 0, 0.5], ["Ti", "1h", 0.5, 0.5, 0.5], ["Te", "2m", 0.3382, 0, 0.2612], ["Te", "2n", 0.1752, 0.5, 0.7381]], "relaxed_in": "r²SCAN+rVV10", "before_relaxation": {"source": "a calculated one from the Alexandria database", "space_group": "P2/m", "cell": {"a": 6.686, "b": 3.887, "c": 7.216, "beta": 91.14}, "sites": [["Ag", "1a", 0, 0, 0], ["Ti", "1c", 0, 0, 0.5], ["Ti", "1h", 0.5, 0.5, 0.5], ["Te", "2m", 0.3352, 0, 0.266], ["Te", "2n", 0.1757, 0.5, 0.7346]]}}, "notes_on_the_results": {"notes": ["Through its 6 Te, Ag shares faces with 2 Ti, edges with 2 Ag, and corners with 12 Ti. Through its 6 Te, Ti1 shares faces with 2 Ag, edges with 6 Ti, and corners with 4 Ag. Through its 6 Te, Ti2 shares edges with 6 Ti, and corners with 8 Ag.", "The magnetic order is undecided, since the lowest states are too close to rank with confidence."]}, "run_times": {"relaxation_and_ground_state": ["The learned potential PET-MAD, first guess at the structure, which DFT may not use (7 atoms): 17 s on 4 vCPUs (AMD EPYC).", "r²SCAN+rVV10 single point, 2 runs (7 atoms): 15 s (168 k-points, light settings) and 27 s (48 k-points, spin-polarised) on 4 vCPUs (Intel Xeon).", "r²SCAN+rVV10 single point, 22 runs (spin-polarised): from 6 s (7 atoms, 168 k-points, light settings) to 69 s (14 atoms, 100 k-points, light settings) on 16 vCPUs, summing to 7.9 min.", "r²SCAN+rVV10 relaxation (7 atoms, 192 k-points, spin-polarised, 6 steps): 18 s on 16 vCPUs (AMD EPYC).", "r²SCAN+rVV10 single point, 2 runs (spin-polarised, light settings): 12 s (7 atoms, 168 k-points) and 47 s (14 atoms, 96 k-points) on 16 vCPUs (AMD EPYC).", "r²SCAN+rVV10 single point with band energies (14 atoms, 240 k-points, bands at 178 k-points, spin-polarised): 75 s on 16 vCPUs (AMD EPYC).", "r²SCAN+rVV10 single point with density of states (14 atoms, 70 k-points, 560-point k-mesh for the density of states, spin-polarised): 41 s on 16 vCPUs (Intel Xeon).", "r²SCAN+rVV10+SOC single point with density of states (14 atoms, 70 k-points, 560-point k-mesh for the density of states): 5.3 min on 16 vCPUs (Intel Xeon).", "Together these used 4.4 vCPU-hours."]}}